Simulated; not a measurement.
{"formula": "TiNbCo2", "space_group": "P4/mmm", "property": "relaxed structure and formation energy", "method": {"name": "r²SCAN", "program": "dft", "known_error": "On magnetic metals in our tests, it missed measured formation enthalpies by 0.08 eV per atom and volumes by 2% on average. Its competing phases and elements may have used any of our builds. Put on one zero, their energies agreed within 0.13 meV per atom in nine of ten, but about one magnetic run in fifty ended in another state."}, "notes": ["A learned potential took the relaxation's first steps, and DFT finished it. No distortion of lower symmetry was looked for, except any that an order of spins or orbitals brings, so the crystal may be unstable against one.", "The hull is built from a list of measured and predicted phases of these elements, in the same method. Most of those were relaxed by a learned potential and then loosely by DFT, which in a few left the potential's cell as it was.", "In our tests the cohesive energies of 22 transition metals missed by 0.4 eV per atom on average, and a compound carries its elements' errors in proportion.", "The states at the Fermi level are averaged over about 0.1 eV.", "The formation energy is relative to ω-Ti (lower in r²SCAN than its usual form), bcc Nb and ferromagnetic fcc Co (lower in r²SCAN than its usual form).", "Our list of phases has no other structure of this formula, so none was compared.", "r²SCAN puts the magnetic metals Cr, Fe and Co too low in energy beside many of their compounds, so one that has been made can seem unstable, most of all where that element is among its competing phases. In our tests, the formation energies of CoSb, Co₂P, Zr₂Co, HfCo₂, FeGe, FeSi and Cr₃Si lay about 0.1 to 0.2 eV per atom above measured ones, but those of Pt's alloys with Cr or Fe (CrPt₃, FePt, FePt₃ and Fe₃Pt) lay about as far below.", "r²SCAN can give a metal moments that are too large, or that the real one lacks, and can choose the wrong order."], "structure": {"cell": {"a": 3.032, "c": 6.087}, "sites": [["Ti", "1a", 0, 0, 0], ["Nb", "1b", 0, 0, 0.5], ["Co", "2h", 0.5, 0.5, 0.2388]], "relaxed_in": "r²SCAN", "before_relaxation": {"source": "a calculated one from the Alexandria database", "space_group": "P4/mmm", "cell": {"a": 2.852, "c": 6.679}, "sites": [["Ti", "1a", 0, 0, 0], ["Nb", "1b", 0, 0, 0.5], ["Co", "2h", 0.5, 0.5, 0.2179]]}}, "values": {"formation_energy_eV_per_atom": -0.26, "energy_above_hull_meV_per_atom": 8, "cohesive_energy_eV_per_atom": 5.4, "band_gap_eV": 0.0, "states_at_fermi_level_per_eV_per_atom": 0.67, "unenhanced_sommerfeld_coefficient_mJ_per_K2_per_mol_of_atoms": 1.58, "density_g_per_cm3": 7.68, "volume_Å3_per_atom": 13.99, "magnetic_order": "ferromagnetic", "kind_of_order_is_decided_in_this_method": true, "net_moment_μB_per_formula_unit": 2.92, "dimensions_of_bonding": 3, "is_polar": false, "nearest_neighbours_Å": {"Ti–Co": 2.59, "Nb–Co": 2.67}, "neighbours": {"Ti": "8 Co at 2.59 Å, 4 Ti at 3.03 Å and 2 Nb at 3.04 Å", "Nb": "8 Co at 2.67 Å, 4 Nb at 3.03 Å and 2 Ti at 3.04 Å", "Co": "4 Ti at 2.59 Å, 4 Nb at 2.67 Å and 5 Co (1 at 2.91 and 4 at 3.03 Å)"}, "lowest_mixture_of_other_formulas": [{"formula": "NbCo", "space_group": "Pm-3m", "share_of_atoms": 0.5, "formation_energy_eV_per_atom": -0.127, "structure_is_from": "the Materials Project"}, {"formula": "TiCo", "space_group": "Pm-3m", "share_of_atoms": 0.5, "formation_energy_eV_per_atom": -0.408, "structure_is_from": "the Materials Project"}], "energy_above_that_mixture_meV_per_atom": 8}, "run_times": {"relaxation_and_ground_state": ["The learned potential PET-OMat, first guess at the structure, which DFT may not use (4 atoms): 12 s on 4 vCPUs (AMD EPYC).", "r²SCAN single point, 2 runs (4 atoms, spin-polarised): 12 s (192 k-points) and 16 s (784 k-points, light settings) on 4 vCPUs (AMD EPYC).", "r²SCAN relaxation, 2 runs (4 atoms, 648 k-points, spin-polarised): 11 s (2 steps) and 17 s (7 steps) on 4 vCPUs (AMD EPYC).", "r²SCAN relaxation, 7 runs (spin-polarised): from 10 s (8 atoms, 324 k-points, 5 steps) to 32 s (8 atoms, 324 k-points, 8 steps) on 16 vCPUs, summing to 2.2 min.", "r²SCAN single point, 21 runs: from 6 s (4 atoms, 810 k-points, light settings) to 22 s (8 atoms, 400 k-points, spin-polarised, light settings) on 4 vCPUs (AMD EPYC), summing to 4.4 min.", "r²SCAN single point, 4 runs (spin-polarised): from 14 s (8 atoms, 792 k-points) to 23 s (8 atoms, 1,936 k-points) on 16 vCPUs (AMD EPYC), summing to 73 s.", "r²SCAN single point with band energies (4 atoms, 3,872 k-points, bands at 337 k-points, spin-polarised): 9 s on 16 vCPUs (AMD EPYC).", "Together these used 79 vCPU-minutes."]}}